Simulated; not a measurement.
{"formula": "CeCo3B2", "space_group": "P6/mmm", "property": "surface energy and work function", "of": {"face": "(0 0 0 1)", "terminations": ["3 Co, with CeB2 at 1.45 Å beneath it as cut", "CeB2, with 3 Co at 1.45 Å beneath it as cut"]}, "method": {"name": "r²SCAN on a slab", "program": "dft", "known_error": "In our r²SCAN tests on four faces of Fe and Ni, work functions were 0.25 to 1.0 eV too low, and Fe's mean surface energy matched measurement; other magnets' are untested."}, "notes": ["The slab was started in the crystal's magnetic order, and no other was tried at the face.", "Its f electrons can settle in other orbitals than the crystal's, which isn't checked directly. In our tests that moved a metal's surface energy by about 0.1 J/m², and made an oxide's far too high.", "The surface stress is rough: in our test on one face of a metal, it went from 0.8 to 1.9 N/m with the mesh and the thickness.", "The moments are sizes, for each element's outermost atoms, however deep those lie. Each is within a sphere whose radius is about 0.4 of its atom's shortest bond, so a change in that bond at the face changes the value by that alone.", "The cut breaks 26.4 Ce–Co (2.94 to 2.95 Å), 26.4 Co–B (2.07 Å) and 4.4 Ce–Ce (2.90 Å) bonds per nm², for the two new faces together.", "The slab's two sides differ, so its energy and stress are their means, and any pair of numbers is in the order of the terminations.", "The slab is bare and stoichiometric. A learned potential (PET-OMat) chose its cut and starting positions, from which r²SCAN relaxed it, with its middle held. A reconstruction may have been missed, and no other thickness was tried.", "The remaining notes are on the crystal's structure and ground state.", "r²SCAN leaves the 4f electron of trivalent Ce at the Fermi level, which can make an insulator a metal. A partly filled 4f shell has several states in r²SCAN, and a calculation can end in one that is up to 0.1 eV per atom above the lowest.", "r²SCAN can give a metal moments that are too large, or that the real one lacks, and can choose the wrong order."], "caution": "Some of these results are doubtful; see the notes after them.", "values": {"mean_surface_energy_J_per_m2": 2.28, "work_function_eV": [4.61, 2.3], "mean_tensile_surface_stress_averaged_over_directions_N_per_m": 2.8, "outer_atoms_move_out_from_slab_middle_A": [{"Co": -0.18}, {"Ce": 0.41, "B": -0.16}], "moment_within_spheres_of_topmost_atoms_μB": [{"Co": 1.03, "Ce": 0.23}, {"Co": {"least": 0.04, "greatest": 0.49}, "Ce": 1.06}], "their_moment_within_spheres_in_the_crystal_μB": [{"Co": 0.72, "Ce": 0.54}, {"Co": 0.72, "Ce": 0.54}]}, "structure": {"cell": {"a": 5.124, "c": 2.897}, "sites": [["Ce", "1a", 0, 0, 0], ["Co", "3g", 0.5, 0, 0.5], ["B", "2c", "1/3", "2/3", 0]], "relaxed_in": "r²SCAN", "starting_structure": "a measured one from the Crystallography Open Database", "slab": {"atoms": 24, "thickness_A": 11.6, "surface_cell": {"a": 5.11, "b": 5.11, "gamma": 119.7}}}, "ground_state": {"method": "r²SCAN", "program": "dft", "energy_above_hull_meV_per_atom": 0, "magnetic_order": "ferrimagnetic"}, "notes_on_the_results": {"notes": ["Those differ slightly, which adds to the error of any difference between the runs, and can by itself fail a check.", "Another cut of this face gives 2.42 J/m².", "The remaining notes are on the crystal's structure and ground state.", "In its magnetic order, a distortion strains the crystal by up to 0.3%, which is averaged out in the structure that is given."]}, "run_times": {"this_property": ["The learned potential PET-OMat, first guess at the structure, which DFT may not use (6 atoms): 12 s on 4 vCPUs (Intel Xeon).", "The learned potential PET-OMat, screening and relaxations of candidate slabs, 3 runs (at most 96 atoms): from 52 s (1 face) to 3.5 min (11 faces) on 16 vCPUs (AMD EPYC), summing to 5.8 min.", "r²SCAN relaxation in a fixed cell, 3 runs (spin-polarised, cell with vacuum): from 4.9 min (36 atoms, 56 k-points, 6 steps) to 12 min (60 atoms, 32 k-points, 6 steps) on 16 vCPUs (Intel Xeon), summing to 24 min.", "r²SCAN single point, 8 runs (spin-polarised): from 7 s (6 atoms, 2,783 k-points) to 9.7 min (30 atoms, 110 k-points, cell with vacuum) on 16 vCPUs, summing to 28 min.", "r²SCAN relaxation in a fixed cell, 2 runs (spin-polarised, cell with vacuum): 22 min (24 atoms, 64 k-points, 6 steps) and 54 min (48 atoms, 40 k-points, 7 steps) on 16 vCPUs (Intel Xeon).", "r²SCAN single point, 2 runs (spin-polarised, cell with vacuum): 15 min (24 atoms, 121 k-points) and 33 min (48 atoms, 77 k-points) on 16 vCPUs.", "Together these used 49 vCPU-hours.", "These runs were for 5 cuts of its faces together."]}}